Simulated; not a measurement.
{"formula": "TiCu2Au2", "space_group": "C2/m", "property": "Mössbauer parameters", "of": {"nucleus": "197Au"}, "method": {"name": "r²SCAN", "program": "dft", "known_error": "Those of linear gold(I) were 11 to 38% too small, and those of square-planar gold(III) up to 1.9 mm/s off, most of all where the measured one is near zero."}, "notes": ["Spin–orbit coupling is left out, which can move the gradients at and beside Au. In our tests it moved some heavy elements' by next to nothing, and Bi's in Bi₂Se₃ by over half.", "The line was fitted to shifts from −1.47 to +2.45 mm/s, so one outside that range may be further off."], "values": {"sites": {"Au": {"isomer_shift_mm_per_s": null, "quadrupole_splitting_mm_per_s": -0.95, "Vzz_1e21_V_per_m2": -8.26, "asymmetry": 0.7, "Vzz_axis": "at 50° to its shortest bond (to Cu)"}}}, "structure": {"cell": {"a": 8.719, "b": 3.868, "c": 6.126, "beta": 134.52}, "sites": [["Ti", "2a", 0, 0, 0], ["Cu", "4i", 0.3934, 0, 0.1941], ["Au", "4i", 0.2083, 0, 0.6172]], "relaxed_in": "r²SCAN", "starting_structure": "a calculated one from the Alexandria database"}, "ground_state": {"method": "r²SCAN", "program": "dft", "energy_above_hull_meV_per_atom": 76, "magnetic_order": "none"}, "notes_on_the_results": {"notes": ["The parameters are for atoms at rest. Velocities are for the γ ray of 77.3 keV. The splitting has the sign of eQVzz, for the ground level's tabulated quadrupole moment Q of +547 mb (Stone, IAEA, INDC(NDS)-0833, 2021).", "At Au the isomer shift comes out as +3.27 mm/s.", "By Löwdin's projections in the DFT code, Au's d orbitals hold 9.64 electrons, and dxy + dx²−y² − (dxz + dyz)/2 − dz² is −0.02, with z along the axis of Vzz. These counts move charge from anions to cations, so they compare only between sites with like neighbours, and to about 0.03 electron. A positive imbalance makes Vzz more positive, but uneven p orbitals, which aren't counted, often outweigh it.", "The isomer shift is against a source in Pt, from the density at the nucleus by a straight line that is fitted to the measured shifts of 12 sites. It misses those by nearly a fifth of their range, so the shift isn't given as a value."]}, "run_times": {"this_property": ["r²SCAN single point with electric field gradients (5 atoms, 5,625 k-points): 41 s on 16 vCPUs (Intel Xeon).", "r²SCAN single point with electric field gradients on a coarser k-mesh as a check (5 atoms, 2,592 k-points): 39 s on 4 vCPUs (Intel Xeon).", "r²SCAN single point (5 atoms, 1,200 k-points): 44 s on 4 vCPUs (Intel Xeon).", "Together these used 16 vCPU-minutes."]}}